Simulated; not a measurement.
{"formula": "Na2ThSnTe4", "space_group": "P2/m", "property": "Bader charges", "method": {"name": "r²SCAN+rVV10, with Bader's analysis of the density", "program": "our DFT code", "known_error": "In our tests on over 100 crystals, our DFT code's and VASP's mean charges of an element differed by 0.01 e in the median, and by about 0.3 e at most, in perchlorates, where our DFT code's match a calculation with all the electrons."}, "notes": ["Sites are numbered by element in the order of the structure's list, and are given only where an element's atoms differ by 0.05 e or more.", "A Bader charge is not an oxidation state: in a salt it's usually smaller, and in an alloy it also counts how the atoms share the space.", "Our own script averages the atoms' charges, and gives any maximum of the density on a bond between two like atoms of a non-metal or metalloid to those atoms.", "The values leave out spin–orbit coupling.", "The remaining notes are on the crystal's structure and ground state.", "Without spin–orbit coupling, a narrow gap in r²SCAN+rVV10 of a compound of Sb, Te, Hg or Tl can be too wide as well as too narrow."], "structure": {"cell": {"a": 7.737, "b": 4.533, "c": 7.918, "beta": 109.13}, "sites": [["Na", "1a", 0, 0, 0], ["Na", "1f", 0, 0.5, 0.5], ["Th", "1e", 0.5, 0.5, 0], ["Sn", "1g", 0.5, 0, 0.5], ["Te", "2m", 0.2604, 0, 0.7558], ["Te", "2n", 0.2614, 0.5, 0.2478]], "relaxed_in": "r²SCAN+rVV10", "starting_structure": "a calculated one from the Alexandria database"}, "values": {"mean_charges_e": {"Na": 0.85, "Th": 2.04, "Sn": 0.77, "Te": -1.13}, "charges_of_unlike_sites_e": {"Te1": -1.16, "Te2": -1.09}, "mean_basin_volumes_Å3": {"Na": 10.3, "Th": 24.2, "Sn": 25.4, "Te": 48.0}}, "ground_state": {"method": "r²SCAN+rVV10", "program": "our DFT code", "energy_above_hull_meV_per_atom": 18, "magnetic_order": "none"}, "run_times": {"this_property": ["Our DFT code, r²SCAN+rVV10 single point with Bader charges (8 atoms, 144 k-points): 35 s on 4 vCPUs (Intel Xeon)."]}}